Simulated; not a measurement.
{"formula": "PbCm2Br2", "space_group": "P-3m1", "property": "magnetic ground state among collinear orders", "method": {"name": "r²SCAN+rVV10", "program": "dft", "known_error": "On compounds of Ce, Yb and the actinides in our tests, it told rightly whether a magnet has a net moment or is an antiferromagnet in 29 of 41, and gave moments to 30 of 43 that have no magnetic order."}, "notes": ["The moments are spins alone, and a site's is that within a sphere whose radius is about 0.4 of its atom's shortest bond.", "The values with spin–orbit coupling rest on a further run, with no atom moved and the spins started along c. All the others leave it out.", "Nearly all the compounds of Cm from which the hull is built are copies of like elements' compounds, so a missing competing phase is likelier than usual.", "The ground state's two gaps alone don't show whether spin–orbit coupling has inverted the bands.", "Without spin–orbit coupling, the gap in r²SCAN+rVV10 of a compound of Pb, Bi or Po can be far wider than the real one, as it is in PbTe and Bi₂Te₃.", "With spin–orbit coupling a gap in r²SCAN+rVV10 is usually too narrow, unless the bands are inverted, so it needn't be nearer the real one than the gap without."], "caution": "Some of these results are doubtful; see the notes after them.", "values": {"magnetic_order": "antiferromagnetic", "kind_of_order_is_decided_in_this_method": true, "net_moment_μB_per_formula_unit": 0.0, "site_moments_μB": {"Cm": [6.85, -6.85]}, "with_spin_orbit": {"sizes_of_spin_moments_μB": {"Cm": 6.69}}, "without_it_on_the_same_k_points": {"sizes_of_spin_moments_μB": {"Cm": 6.85}}, "list_of_orders": [{"order": "the ground state's order (spins opposed in 1/3 of the Cm–Cm pairs at 4.38 Å, 2/3 at 4.41 Å and 1/3 at 6.70 Å)", "energy_meV_per_magnetic_atom": -14.0}, {"order": "spins opposed in 1/3 of the Cm–Cm pairs at 4.38 Å, 2/3 at 4.41 Å and 2/3 at 6.70 Å", "energy_meV_per_magnetic_atom": -14.0}, {"order": "spins opposed in all of the Cm–Cm pairs at 4.38 Å, none at 4.41 Å and none at 6.70 Å", "energy_meV_per_magnetic_atom": -12.9}, {"order": "spins opposed in all of the Cm–Cm pairs at 4.38 Å, none at 4.41 Å and all at 6.70 Å", "energy_meV_per_magnetic_atom": -12.6}, {"order": "parallel spins", "energy_meV_per_magnetic_atom": 0}]}, "structure": {"cell": {"a": 4.417, "c": 9.751}, "sites": [["Pb", "1a", 0, 0, 0], ["Cm", "2d", "1/3", "2/3", 0.1823], ["Br", "2d", "1/3", "2/3", 0.6492]], "relaxed_in": "r²SCAN+rVV10", "starting_structure": "a guess, made by putting other elements into another crystal's structure, with its cell estimated from like compounds, by learned potentials and a fit to DFT's volumes"}, "ground_state": {"method": "r²SCAN+rVV10", "program": "dft", "energy_above_hull_meV_per_atom": 53}, "notes_on_the_results": {"notes": ["By their coarse meshes of k-points, the list's energies can be several meV off.", "Spins are opposed in 1/3 of the Cm–Cm pairs at 4.38 Å and in 2/3 at 4.42 Å. The spins form (100) layers 1.3 to 2.6 Å apart, two up and two down.", "This is the lowest state found from 13 collinear starts. The list's distances and energies, per Cm, are from rougher runs with fewer k-points, on the structure relaxed from parallel spins. With the two compared states relaxed and with the full k-points, this state lies 13.4 meV per Cm below parallel spins. The list leaves out further states, from −3.6 up."]}}